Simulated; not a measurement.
{"series": "Ions by the loss of F from BF₃₋ₙClₙ, in the gas", "what_changes": "the number of F ligands that Cl replaces, n", "about": "These values are gathered from the members' own records, and the series may have further members that aren't given here. A pair of members is compared in the methods that have both. The methods disagree on it if two put it in opposite orders, each by more than any stated margin, and it's otherwise too close to tell if one is within that margin. Signs are counted likewise. A percentage is null where the mean size is within the margin. Agreement between methods doesn't show that they're right.", "quantities": [{"quantity": "the threshold at 0 K of dissociative attachment, with the electron on what is lost, in eV", "methods_and_checks": ["A threshold is the least energy that an electron has to bring for the parts at rest, with no barrier or resonance calculated, and a negative one means that the step gives out energy. Single points in PySCF, in a triple-zeta basis with diffuse functions (quadruple zeta for CCSD(T)), on ωB97X-D3(BJ) structures, with a shared spin–orbit shift and, unless the value is vertical, zero-point energy. A member may never have been made. Each ion has the lowest form that any start reached. Other isomers weren't searched for, and may lie lower. Thresholds of attachment aren't checked against measurements."], "members": [{"member": "e⁻ + BF3 → BF2 + F⁻", "ωB97M-V": 4.0, "PBE0-D3(BJ)": 3.89, "r²SCAN-D4": 3.84, "B2GP-PLYP-D3(BJ)": 3.89, "CCSD(T)": 3.98}, {"member": "e⁻ + BF2Cl → BFCl + F⁻", "ωB97M-V": 3.94, "PBE0-D3(BJ)": 3.81, "r²SCAN-D4": 3.76, "B2GP-PLYP-D3(BJ)": 3.81, "CCSD(T)": 3.89}, {"member": "e⁻ + BFCl2 → BCl2 + F⁻", "ωB97M-V": 3.83, "PBE0-D3(BJ)": 3.69, "r²SCAN-D4": 3.63, "B2GP-PLYP-D3(BJ)": 3.68, "CCSD(T)": 3.75}], "agreement": {"margin": 0.05, "all methods": {"on_each_member's_sign": {"agree": 3, "disagree": 0}, "on_each_pair's_order": {"agree": 3, "disagree": 0}}, "PBE0-D3(BJ) against ωB97M-V": {"on_each_member's_sign": {"agree": 3, "disagree": 0}, "on_each_pair's_order": {"agree": 3, "disagree": 0}, "mean_difference": -0.127, "mean_absolute_difference_as_percent_of_the_mean_size": 3.2, "mean_absolute_difference_in_changes_between_members_as_percent_of_their_mean_size": 17.6}, "r²SCAN-D4 against ωB97M-V": {"on_each_member's_sign": {"agree": 3, "disagree": 0}, "on_each_pair's_order": {"agree": 3, "disagree": 0}, "mean_difference": -0.18, "mean_absolute_difference_as_percent_of_the_mean_size": 4.6, "mean_absolute_difference_in_changes_between_members_as_percent_of_their_mean_size": 23.5}, "B2GP-PLYP-D3(BJ) against ωB97M-V": {"on_each_member's_sign": {"agree": 3, "disagree": 0}, "on_each_pair's_order": {"agree": 3, "disagree": 0}, "mean_difference": -0.13, "mean_absolute_difference_as_percent_of_the_mean_size": 3.3, "mean_absolute_difference_in_changes_between_members_as_percent_of_their_mean_size": 23.5}, "CCSD(T) against ωB97M-V": {"on_each_member's_sign": {"agree": 3, "disagree": 0}, "on_each_pair's_order": {"agree": 3, "disagree": 0}, "mean_difference": -0.05, "mean_absolute_difference_as_percent_of_the_mean_size": 1.3, "mean_absolute_difference_in_changes_between_members_as_percent_of_their_mean_size": 35.3}}}, {"quantity": "the threshold at 0 K of dissociative ionisation, in eV", "methods_and_checks": ["A threshold is the least energy that an electron has to bring for the parts at rest, with no barrier or resonance calculated, and a negative one means that the step gives out energy. Single points in PySCF, in a triple-zeta basis with diffuse functions (quadruple zeta for CCSD(T)), on ωB97X-D3(BJ) structures, with a shared spin–orbit shift and, unless the value is vertical, zero-point energy. A member may never have been made. Each ion has the lowest form that any start reached. Other isomers weren't searched for, and may lie lower. The check that follows covers only the members that are marked as within it. On 16 measured thresholds of dissociative ionisation (of halomethanes, three hydrides and three carbonyls), ωB97M-V is off by a mean of 0.25 eV (2.1%), which passes the limit of 3% that was set beforehand, as do its trends."], "members": [{"member": "e⁻ + BF2Cl → BFCl⁺ + F + 2 e⁻", "ωB97M-V": 15.0, "PBE0-D3(BJ)": 15.01, "r²SCAN-D4": 15.07, "B2GP-PLYP-D3(BJ)": 15.01, "CCSD(T)": 15.09}, {"member": "e⁻ + BFCl2 → BCl2⁺ + F + 2 e⁻", "ωB97M-V": 14.37, "PBE0-D3(BJ)": 14.35, "r²SCAN-D4": 14.4, "B2GP-PLYP-D3(BJ)": 14.33, "CCSD(T)": 14.43}], "agreement": {"margin": 0.05, "all methods": {"on_each_member's_sign": {"agree": 2, "disagree": 0}, "on_each_pair's_order": {"agree": 1, "disagree": 0}}, "PBE0-D3(BJ) against ωB97M-V": {"on_each_member's_sign": {"agree": 2, "disagree": 0}, "on_each_pair's_order": {"agree": 1, "disagree": 0}, "mean_difference": -0.005, "mean_absolute_difference_as_percent_of_the_mean_size": 0.1, "mean_absolute_difference_in_changes_between_members_as_percent_of_their_mean_size": 4.8}, "r²SCAN-D4 against ωB97M-V": {"on_each_member's_sign": {"agree": 2, "disagree": 0}, "on_each_pair's_order": {"agree": 1, "disagree": 0}, "mean_difference": 0.05, "mean_absolute_difference_as_percent_of_the_mean_size": 0.3, "mean_absolute_difference_in_changes_between_members_as_percent_of_their_mean_size": 6.3}, "B2GP-PLYP-D3(BJ) against ωB97M-V": {"on_each_member's_sign": {"agree": 2, "disagree": 0}, "on_each_pair's_order": {"agree": 1, "disagree": 0}, "mean_difference": -0.015, "mean_absolute_difference_as_percent_of_the_mean_size": 0.2, "mean_absolute_difference_in_changes_between_members_as_percent_of_their_mean_size": 7.9}, "CCSD(T) against ωB97M-V": {"on_each_member's_sign": {"agree": 2, "disagree": 0}, "on_each_pair's_order": {"agree": 1, "disagree": 0}, "mean_difference": 0.075, "mean_absolute_difference_as_percent_of_the_mean_size": 0.5, "mean_absolute_difference_in_changes_between_members_as_percent_of_their_mean_size": 4.8}}}, {"quantity": "the threshold at 0 K of dissociative attachment, with the electron on what remains, in eV", "methods_and_checks": ["A threshold is the least energy that an electron has to bring for the parts at rest, with no barrier or resonance calculated, and a negative one means that the step gives out energy. Single points in PySCF, in a triple-zeta basis with diffuse functions (quadruple zeta for CCSD(T)), on ωB97X-D3(BJ) structures, with a shared spin–orbit shift and, unless the value is vertical, zero-point energy. A member may never have been made. Each ion has the lowest form that any start reached. Other isomers weren't searched for, and may lie lower. Thresholds of attachment aren't checked against measurements."], "members": [{"member": "e⁻ + BF2Cl → BFCl⁻ + F", "ωB97M-V": 5.81, "PBE0-D3(BJ)": 5.86, "r²SCAN-D4": 5.93, "B2GP-PLYP-D3(BJ)": 5.91, "CCSD(T)": 5.81}, {"member": "e⁻ + BFCl2 → BCl2⁻ + F", "ωB97M-V": 5.74, "PBE0-D3(BJ)": 5.74, "r²SCAN-D4": 5.83, "B2GP-PLYP-D3(BJ)": 5.81, "CCSD(T)": 5.66}], "agreement": {"margin": 0.05, "all methods": {"on_each_member's_sign": {"agree": 2, "disagree": 0}, "on_each_pair's_order": {"agree": 1, "disagree": 0}}, "PBE0-D3(BJ) against ωB97M-V": {"on_each_member's_sign": {"agree": 2, "disagree": 0}, "on_each_pair's_order": {"agree": 1, "disagree": 0}, "mean_difference": 0.025, "mean_absolute_difference_as_percent_of_the_mean_size": 0.4, "mean_absolute_difference_in_changes_between_members_as_percent_of_their_mean_size": 71.4}, "r²SCAN-D4 against ωB97M-V": {"on_each_member's_sign": {"agree": 2, "disagree": 0}, "on_each_pair's_order": {"agree": 1, "disagree": 0}, "mean_difference": 0.105, "mean_absolute_difference_as_percent_of_the_mean_size": 1.8, "mean_absolute_difference_in_changes_between_members_as_percent_of_their_mean_size": 42.9}, "B2GP-PLYP-D3(BJ) against ωB97M-V": {"on_each_member's_sign": {"agree": 2, "disagree": 0}, "on_each_pair's_order": {"agree": 1, "disagree": 0}, "mean_difference": 0.085, "mean_absolute_difference_as_percent_of_the_mean_size": 1.5, "mean_absolute_difference_in_changes_between_members_as_percent_of_their_mean_size": 42.9}, "CCSD(T) against ωB97M-V": {"on_each_member's_sign": {"agree": 2, "disagree": 0}, "on_each_pair's_order": {"agree": 1, "disagree": 0}, "mean_difference": -0.04, "mean_absolute_difference_as_percent_of_the_mean_size": 0.7, "mean_absolute_difference_in_changes_between_members_as_percent_of_their_mean_size": 114.3}}}]}